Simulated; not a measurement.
{"formula": "C16H11ClN2O4", "space_group": "P-1", "property": "effective masses", "method": {"name": "r²SCAN+rVV10 without spin–orbit coupling or phonons, as the bare bands' conductivity masses, averaged over each edge's carriers at 300 K", "program": "The DFT code and BoltzTraP2 26.3.1"}, "notes": ["A carrier's mass is the harmonic mean over directions.", "The distance to the next band is the least at one k-point, among the states within 0.1 eV of the edge.", "A density-of-states mass gives the effective density of states at 300 K, and can lie under the conductivity mass where a band isn't parabolic.", "Values are capped at 50 mₑ. A heavier mass is only rough, and the interpolation's noise can make it far too light.", "Coordinates of k are in the reciprocal axes of the conventional cell.", "The remaining notes are on the crystal's structure and ground state.", "In a crystal of molecules, the gap in r²SCAN+rVV10 was typically 35 to 45% narrower than by G₀W₀ in our tests."], "structure": {"cell": {"a": 6.742, "b": 7.374, "c": 14.15, "alpha": 75.34, "beta": 88.69, "gamma": 80.3}, "sites": [["C", "2i", 0.0975, 0.0835, 0.2226], ["C", "2i", 0.0981, 0.0983, 0.3172], ["C", "2i", 0.1503, 0.9031, 0.2033], ["C", "2i", 0.1543, 0.8772, 0.1079], ["C", "2i", 0.1514, 0.9318, 0.3924], ["C", "2i", 0.2011, 0.7418, 0.2838], ["C", "2i", 0.204, 0.6985, 0.0925], ["C", "2i", 0.2526, 0.5393, 0.1728], ["C", "2i", 0.2525, 0.5595, 0.2668], ["C", "2i", 0.2669, 0.3462, 0.5616], ["C", "2i", 0.281, 0.345, 0.7369], ["C", "2i", 0.3033, 0.24, 0.6669], ["C", "2i", 0.3087, 0.2538, 0.8352], ["C", "2i", 0.3565, 0.0416, 0.6997], ["C", "2i", 0.361, 0.0575, 0.8676], ["C", "2i", 0.3845, 0.9522, 0.7991], ["H", "2i", 0.0556, 0.2075, 0.1621], ["H", "2i", 0.0592, 0.233, 0.3361], ["H", "2i", 0.1189, 1.0026, 0.0477], ["H", "2i", 0.1545, 0.9405, 0.4677], ["H", "2i", 0.2071, 0.6774, 0.0192], ["H", "2i", 0.2437, 0.4982, 0.7139], ["H", "2i", 0.2504, 0.6018, 0.475], ["H", "2i", 0.2911, 0.3998, 0.1591], ["H", "2i", 0.2907, 0.4387, 0.3293], ["H", "2i", 0.3843, -0.0113, 0.9445], ["H", "2i", 0.4234, 0.799, 0.8218], ["O", "2i", 0.2241, 0.2732, 0.4983], ["O", "2i", 0.2373, 0.5406, 0.8762], ["O", "2i", 0.2832, 0.5264, 0.5474], ["O", "2i", 0.3108, 0.2847, 0.9932], ["N", "2i", 0.2009, 0.7609, 0.3771], ["N", "2i", 0.2839, 0.3673, 0.9062], ["Cl", "2i", 0.4, 0.8957, 0.6217]], "relaxed_in": "r²SCAN+rVV10", "starting_structure": "a measured one from the Crystallography Open Database"}, "values": {"electron_mass_mₑ": 45, "electron_masses_by_direction_mₑ": {"at 2° from a": 19, "at 12° from b": "over 50", "at 4° from the normal to the ab plane": "over 50"}, "electron_density_of_states_mass_mₑ": 15, "effective_density_of_conduction_states_at_300_K_per_cm3": 1.4e+21, "conduction_bottom_at": "near k = (0.07, 0.28, 0.06)", "distance_to_the_next_conduction_band_eV": 0.01, "hole_mass_mₑ": 9.4, "hole_masses_by_direction_mₑ": {"at 8° from b": 4.0, "at 10° from [101]": 16, "at 26° from the normal to the bc plane": "over 50"}, "hole_density_of_states_mass_mₑ": 9.1, "effective_density_of_valence_states_at_300_K_per_cm3": 6.9e+20, "valence_top_at": "zone-boundary point k = (0.5, 0, 0)", "distance_to_the_next_valence_band_eV": 0.0}, "ground_state": {"method": "r²SCAN+rVV10", "program": "dft", "energy_above_hull_meV_per_atom": 347, "magnetic_order": "none"}, "notes_on_the_results": {"notes": ["Electrons, whose edge lies at a point near k = (0.07, 0.28, 0.06): 19.1 mₑ at 2° from a, 83 at 12° from b and 380 at 4° from the normal to the ab plane, with a harmonic mean of 44.6. Their density-of-states mass, with all bands and valleys, is 14.7 mₑ. At the edge's own wavevector, the next band lies 0.11 eV higher. Among the states within 0.1 eV of the edge, that vertical distance falls to about 0.01 eV.", "Holes, whose edge lies at the zone-boundary point k = (0.5, 0, 0): 3.97 mₑ at 8° from b, 16.3 at 10° from [101] and 130 at 26° from the normal to the bc plane, with a harmonic mean of 9.36. Their density-of-states mass, with all bands and valleys, is 9.09 mₑ. At the edge's own wavevector, the next band lies 0.08 eV lower. Among the states within 0.1 eV of the edge, that vertical distance falls to zero.", "The remaining notes are on the crystal's structure and ground state.", "Its volume ends 5% smaller than in the measured structure from which it began. The calculation leaves out thermal and zero-point expansion."], "on_the_method": {"known_error": "We have no test on crystals of molecules or on bands as narrow as its electrons' and holes', whose masses depend strongly on the functional, and whose real carriers often hop as small polarons."}}, "run_times": {"this_property": ["r²SCAN+rVV10 single point with band energies, 5 runs (68 atoms, 18 k-points): from 14 s (bands at 1 k-point) to 44 s (bands at 320 k-points) on 16 vCPUs, summing to 2.5 min.", "BoltzTraP2, band interpolation and Boltzmann transport (68 atoms, 8 bands, 219 irreducible k-points): 4 s on 4 vCPUs (AMD EPYC).", "Together these used 40 vCPU-minutes."]}}